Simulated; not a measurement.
{"formula": "ZrTiTe3", "space_group": "Cmc2_1", "property": "magnetic ground state among collinear orders", "method": {"name": "r²SCAN+rVV10", "program": "dft", "known_error": "On metals with no moment on V to Ni or in an f shell in our tests, it told rightly whether a magnet has a net moment or is an antiferromagnet in 4 of 7, gave moments to 7 of 18 that have no magnetic order, and made weak magnets' moments several times too large. Its competing phases and elements may have used any of our builds. Put on one zero, their energies agreed within 0.13 meV per atom in nine of ten, but about one magnetic run in fifty ended in another state."}, "notes": ["The moments are spins alone, and a site's is that within a sphere whose radius is about 0.4 of its atom's shortest bond.", "A label such as Te1 counts that element's sites, in the structure's order.", "The values with spin–orbit coupling rest on a further run, with no atom moved and the spins started along c. All the others leave it out.", "The polarisation is averaged over about 0.1 eV.", "r²SCAN+rVV10 can give a metal moments that are too large, or that the real one lacks, and can choose the wrong order."], "caution": "Some of these results are doubtful; see the notes after them.", "structure": {"cell": {"a": 3.97, "b": 20.589, "c": 6.906}, "sites": [["Zr", "4a", 0, 0.1591, 0], ["Ti", "4a", 0, 0.3366, 0.0732], ["Te", "4a", 0, 0.076, 0.6843], ["Te", "4a", 0, 0.2438, 0.3755], ["Te", "4a", 0, 0.411, 0.7132]], "relaxed_in": "r²SCAN+rVV10", "starting_structure": "a calculated one from the Alexandria database"}, "values": {"magnetic_order": "ferromagnetic", "kind_of_order_is_decided_in_this_method": false, "net_moment_μB_per_formula_unit": 1.94, "magnetisation_T": 0.16, "site_moments_μB": {"Zr": 0.27, "Ti": 1.18, "Te1": -0.04}, "with_spin_orbit": {"sizes_of_spin_moments_μB": {"Zr": 0.27, "Ti": 1.18}, "net_spin_moment_μB_per_formula_unit": 1.95}, "without_it_on_the_same_k_points": {"sizes_of_spin_moments_μB": {"Zr": 0.27, "Ti": 1.18}, "net_spin_moment_μB_per_formula_unit": 1.95}, "list_of_orders": [{"order": "parallel spins", "energy_meV_per_magnetic_atom": 0}, {"order": "spins opposed in none of the Ti–Ti pairs at 3.97 Å, none at 5.34 Å and all at 7.56 Å", "energy_meV_per_magnetic_atom": 2.4}, {"order": "spins opposed in none of the Ti–Ti pairs at 3.97 Å, half at 5.34 Å and half at 7.56 Å", "energy_meV_per_magnetic_atom": 13.6}, {"order": "spins opposed in none of the Ti–Ti pairs at 3.97 Å, all at 5.34 Å and none at 7.56 Å", "energy_meV_per_magnetic_atom": 23}, {"order": "spins opposed in all of the Ti–Ti pairs at 3.97 Å, half at 5.34 Å and half at 7.56 Å", "energy_meV_per_magnetic_atom": 33}]}, "ground_state": {"method": "r²SCAN+rVV10", "program": "dft", "energy_above_hull_meV_per_atom": 90}, "notes_on_the_results": {"notes": ["By their coarse meshes of k-points, the list's energies can be several meV off.", "Another structure of this formula, one from Alexandria in space group P2_1/m, lies 72 meV per atom below the crystal.", "The magnetic order is undecided, since the lowest states are too close to rank with confidence. One of them has opposed spins and no net moment, and the values are for another.", "This is the lowest state found from nine collinear starts. The list's distances and energies, per Ti, are from rougher runs with fewer k-points, on the structure relaxed from parallel spins. With the two compared states relaxed and with the full k-points, the best other state lies 2.5 meV per Ti higher. The list leaves out further states, from +25 up.", "It isn't a half-metal: the minority spin has a gap of 0.12 eV, but the Fermi level lies 0.26 eV above it."]}}